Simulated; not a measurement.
{"formula": "RhTi2Se6", "space_group": "C2/m", "property": "plasma frequency and Fermi velocity", "method": {"name": "r²SCAN+rVV10", "program": "The DFT code and BoltzTraP2 26.3.1", "known_error": "In our tests on 28 metals, its plasma frequencies missed the measured ones by 13% in the median and were mostly too high, most of all in the magnets Fe and FeSn, at 1.7 and 2.6 times the measured."}, "notes": ["BoltzTraP2 interpolated the bands from 2360 irreducible k-points. The sums over the Fermi surface are at 300 K, without spin–orbit coupling. The plasma frequency is Drude's, unscreened. All electrons are taken to have one mean free path λ, which isn't calculated. Correlations that make electrons heavier are left out."], "caution": "Some of these results are doubtful; see the notes after them.", "values": {"plasma_frequency_eV": 2.19, "rms_fermi_velocity_1e5_m_per_s": 4.07, "resistivity_times_mean_free_path_1e-16_ohm_m2": 47.4, "lowest_plasma_frequency_eV": 0.6, "highest_plasma_frequency_eV": 3.6, "resistivity_times_mean_free_path_along_best_axis_1e-16_ohm_m2": 18.7, "resistivity_times_mean_free_path_along_worst_axis_1e-16_ohm_m2": 346}, "structure": {"cell": {"a": 15.98, "b": 3.534, "c": 7.416, "beta": 111.19}, "sites": [["Rh", "2a", 0, 0, 0], ["Ti", "4i", 0.3428, 0, 0.6861], ["Se", "4i", 0.1674, 0, 0.0801], ["Se", "4i", 0.1665, 0, 0.5698], ["Se", "4i", 0.4944, 0, 0.2354]], "relaxed_in": "r²SCAN+rVV10", "starting_structure": "a calculated one from the Alexandria database"}, "ground_state": {"method": "r²SCAN+rVV10", "program": "dft", "energy_above_hull_meV_per_atom": 32, "magnetic_order": "none"}, "notes_on_the_results": {"notes": ["The plasma frequency is 3.60 eV along b, 1.05 at 26° from [101] and 0.60 at 16° from [10−1], with a root mean square of 2.19. On their own k-mesh, these sums have 0.24 states per eV and atom at the Fermi level.", "The resistivity times λ is 18.7 × 10⁻¹⁶ Ω m² along b, 146 at 24° from [101] and 346 at 19° from [10−1], with a harmonic mean of 47.4.", "Its free electrons move almost only along one direction. Such a metal often opens a gap by a Peierls distortion, which needs a larger cell or less symmetry than the relaxation allows."]}, "run_times": {"this_property": ["r²SCAN+rVV10 single point with band energies, 8 runs (9 atoms, 240 k-points): from 12 s (bands at 111 k-points) to 33 s (bands at 1,180 k-points) on 16 vCPUs (AMD EPYC), summing to 2.6 min.", "BoltzTraP2, band interpolation and Boltzmann transport, 4 runs (9 atoms, 4 bands): from 3 s (111 irreducible k-points) to 25 s (2,360 irreducible k-points) on 4 vCPUs (AMD EPYC), summing to 37 s.", "Together these used 44 vCPU-minutes."]}}